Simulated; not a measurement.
{"material": "A free film of wurtzite (P6₃mc) GaN with (10-10) faces, 4 layers of cations thick, at its crystal's own lattice, bare", "series": ["A free film of wurtzite (P6₃mc) GaN with (10-10) faces, at its crystal's own lattice, bare. What changes is the thickness.", "A free film of a compound in the phase wurtzite (P6₃mc) with (10-10) faces, 4 layers of cations thick, at its crystal's own lattice, bare. What changes is the compound."], "method": "Plane-wave PAW DFT in VASP 6.6.1, with static nuclei and a 600 eV cutoff, on a neutral periodic film of Ga8N8 with 14 Å of vacuum and a dipole correction. It was cut from the crystal's r²SCAN+rVV10 structure (indexed on a cell of 3.185, 3.185 and 5.188 Å at 90.0°, 90.0° and 120.0°), with a face of 3.185 × 5.188 Å at 90.0°. Energies are on a 3×3 k-mesh that is shifted off Γ. Levels are on a 6×4 one with Γ, which can miss a band's edge, and so are HSE06's energies, as differences from r²SCAN+rVV10's. One-shot HSE06 is HSE06's energy and levels on r²SCAN+rVV10's orbitals, without self-consistency. There is no vibrational energy, substrate or electrode. The learned potential PET-MAD, with an electrostatic term of ours, relaxed 240 arrangements of a face on 2 cuts of the crystal, with the inside held, and then 24 whole films. It also relaxed 3 starts made from the forms that like films take at another thickness or strain, in a smaller cell or in a like compound. With steps from PET-MAD, r²SCAN+rVV10 relaxed 1 structure. No larger cell was searched, and no other phase unless this film or a like one fell into it. Every atom was free, with no symmetry. The other functionals' values are single points on that structure and on its crystal's. By our own marks, a film keeps its phase if at most a twentieth of its middle layers' bonds break, as few are new, and as vectors they lie within 0.28 Å of the crystal's on average. A bond that moves by over 1.2 Å counts as broken.", "known_errors": ["r²SCAN+rVV10's bare surface energies, as means over Wulff shapes, against 17 measured on oxides, nearly all by calorimetry on powders: 28% off on average (our mark is 25%), and 7 are too large in size; the changes between them are 79% off (mark 50%), and 37 of 49 go the right way. This missed our marks. The measurements disagree too: monoclinic ZrO2 has 3.45 J/m² by its heat of solution (Radha et al., 2009), and 1.93 by that of adsorbing water (Drazin and Castro, 2015).", "r²SCAN+rVV10's shifts of the outer atoms, against 18 from diffraction on TiO2, Al2O3, MgO and ZnO: 64% off on average (our mark is 40%), and 12 are too large in size; 16 of 18 have the right sign. This missed our marks.", "The crystals' ionisation energies in HSE06, one-shot or self-consistent, against 9 from photoemission on oxides and GaN: 7% off on average (our mark is 10%), and 3 are too large in size; the changes between them are 71% off (mark 50%), and 24 of 27 go the right way. This missed our marks.", "A search with twice the effort, from another seed, found a lower form, by over 0.02 J/m², in 0 of 40 bare films that keep their phase. The largest gain was 0.00 J/m², or 0% of their mean surface energy.", "The records give the forms so found, but a film with no such start may have missed as much.", "In PBEsol, Quantum ESPRESSO's energies for each area differ from VASP's by 1.1% on average, in 82 of our bare films.", "On average over the 22 of our bare GaN films that had both, one-shot HSE06 differs from self-consistent HSE06 by 0.2% in the energy for each area, +0.15 eV (+2.4%) in the ionisation energy and -0.00 eV (-0.1%) in the gap."], "thickness_at_the_crystal's_density_nm": 1.1, "r²SCAN+rVV10_phase": "Of the 24 bonds that its middle has as cut, it has broken 0, and it has made 0 new. As vectors they lie 0.10 Å from the crystal's. The coordination there is 4.0. So it keeps its phase.", "energies": {"about": "The film's energy over that of its crystal, for the area of its two faces, so it's their mean.", "surface_energy_J_per_m2": {"r²SCAN+rVV10": 2.088, "r²SCAN": 1.87, "PBEsol": 1.766, "LDA": 1.912, "one-shot HSE06": 1.787, "HSE06": 1.782, "spread_as_percent_of_the_main_value": 15}, "the_compound's_usual_phase": "wurtzite (P6₃mc)", "the_film's_energy_over_that_phase's_crystal_meV_per_cation": {"r²SCAN+rVV10": 538.2, "r²SCAN": 482.0, "PBEsol": 455.4, "LDA": 492.9, "one-shot HSE06": 460.7, "HSE06": 459.5}}, "r²SCAN+rVV10_stress": {"about": "The film's stress beyond its crystal's, as the mean of its two faces. It's positive where a face would shrink, and x is along the cell's first axis.", "surface_stress_N_per_m": {"xx": -1.92, "yy": -1.15, "xy": 0.0}}, "r²SCAN+rVV10_polarisation": {"cations'_mean_shift_against_the_anions_along_x_y_and_the_normal_A": {"in_the_crystal": [0.0, 0.64, 0.0], "in_the_film's_middle": [0.0, 0.647, 0.0]}, "about_that_shift": "The film's is the crystal's, plus the mean change in each middle cation's offset from the centre of the 5 anions that are its nearest in the unstrained crystal.", "that_shift_in_the_middle_along_the_crystal's_as_percent_of_it": 101}, "levels_eV": {"the_top's_vacuum_over_the_bottom's": {"r²SCAN+rVV10": 0.0, "r²SCAN": 0.0, "PBEsol": 0.0, "LDA": 0.0, "HSE06": 0.0}, "about_the_edges": "Against the vacuum beside each face. The film's own edges are its last filled and first empty levels, wherever in the film they lie. The crystal's edges are those of the bulk, placed by the mean potential at the middle layers' cations, so they leave out surface states and confinement.", "the_film's_own_edges": {"r²SCAN+rVV10": {"top": {"ionisation_energy": 5.89, "electron_affinity": 3.99}, "bottom": {"ionisation_energy": 5.89, "electron_affinity": 3.99}, "gap": 1.9}, "one-shot HSE06": {"top": {"ionisation_energy": 6.47, "electron_affinity": 3.67}, "bottom": {"ionisation_energy": 6.47, "electron_affinity": 3.68}, "gap": 2.79}, "HSE06": {"top": {"ionisation_energy": 6.29, "electron_affinity": 3.52}, "bottom": {"ionisation_energy": 6.3, "electron_affinity": 3.53}, "gap": 2.77}}, "the_crystal's_edges": {"r²SCAN+rVV10": {"top": {"ionisation_energy": 6.09, "electron_affinity": 3.81}, "bottom": {"ionisation_energy": 6.09, "electron_affinity": 3.81}, "gap": 2.28}, "one-shot HSE06": {"top": {"ionisation_energy": 6.64, "electron_affinity": 3.48}, "bottom": {"ionisation_energy": 6.64, "electron_affinity": 3.48}, "gap": 3.16}, "HSE06": {"top": {"ionisation_energy": 6.47, "electron_affinity": 3.28}, "bottom": {"ionisation_energy": 6.48, "electron_affinity": 3.29}, "gap": 3.19}}}, "r²SCAN+rVV10_structure": {"about": "Coordinations are Hoppe's effective ones, with their weighted bond lengths. An anion's charge is Bader's, with its hydrogens'. A face's anions are those down to 1.2 Å under its outer layer of cations.", "space_group_within_0.05_A": "Pmc2_1", "its_cut_leaves_two_like_faces": true, "the_crystal": {"coordination": 4.0, "bond_A": 1.949, "bader_charge_e": 1.62, "anions": ["2 N on 4 cations at 1.95 Å, -1.62 e"]}, "layers_of_cations_from_the_top": {"coordination": [3.4, 4.0, 4.0, 3.4], "bond_A": [1.901, 1.949, 1.949, 1.902], "bader_charge_e": [1.57, 1.61, 1.61, 1.57]}, "spacings_between_them_A": [2.681, 2.734, 2.681], "their_changes_from_the_crystal's_percent": [-2.8, -0.9, -2.8], "each_face's_anions_and_any_foreign_ones_inside": {"top": ["1 N on 3 cations at 1.86 Å, -1.54 e", "1 N on 4 cations at 1.94 Å, -1.59 e"], "bottom": ["1 N on 3 cations at 1.86 Å, -1.54 e", "1 N on 4 cations at 1.94 Å, -1.59 e"]}, "cell_A": [[3.185, 0.0, 0.0], [0.0, 5.188, 0.0], [0.0, 0.0, 23.2]], "fractional_positions": {"N": "0.9996 0.8754 0.6973; 0.4996 0.3702 0.6591; 0.4996 0.8760 0.5793; 0.9995 0.3742 0.5396; 0.9995 0.8743 0.4604; 0.4994 0.3761 0.4207; 0.4993 0.8704 0.3410; 0.9993 0.3757 0.3027", "Ga": "0.9996 0.5291 0.6863; 0.4997 0.9944 0.6627; 0.4996 0.5016 0.5772; 0.9996 0.9968 0.5407; 0.9995 0.4969 0.4593; 0.4995 0.0018 0.4229; 0.4993 0.4946 0.3374; 0.9994 0.0294 0.3137"}}, "run_times": ["a crystal's r²SCAN+rVV10 relaxation in VASP, with steps from PET-MAD (4 atoms): 391 s on 8 vCPUs (AMD EPYC).", "a search of the faces with the learned potential PET-MAD, 3 runs (16 atoms): 99 to 172 s each on 16 vCPUs (AMD EPYC, Intel Xeon).", "a film's r²SCAN+rVV10 relaxation in VASP, with steps from PET-MAD (16 atoms): 236 s on 16 vCPUs (AMD EPYC).", "relaxations with the learned potential PET-MAD, 2 runs (16 atoms): 15 to 26 s each on 8 vCPUs (AMD EPYC).", "a film's single points in VASP, in r²SCAN+rVV10, r²SCAN, PBEsol and the LDA, with Bader's charges by critic2 (16 atoms): 344 s on 16 vCPUs (AMD EPYC).", "a film's one-shot HSE06 single point in VASP, after one in r²SCAN+rVV10 (16 atoms): 376 s on 16 vCPUs (AMD EPYC).", "a film's HSE06 single point in VASP, after one in r²SCAN+rVV10 (16 atoms): 1,714 s on 32 vCPUs (AMD EPYC).", "a crystal's single points in VASP, in r²SCAN+rVV10, r²SCAN, PBEsol and the LDA, with Bader's charges by critic2, 2 runs (4 atoms): 149 to 286 s each on 8 vCPUs (AMD EPYC).", "a crystal's one-shot HSE06 single point in VASP, after one in r²SCAN+rVV10, 2 runs (4 atoms): 320 to 373 s each on 8 vCPUs (AMD EPYC).", "a crystal's HSE06 single point in VASP, after one in r²SCAN+rVV10, 2 runs (4 atoms): 1,666 to 1,927 s each on 32 vCPUs (AMD EPYC)."]}